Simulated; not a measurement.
{"formula": "LaPd2Si2", "space_group": "I4/mmm", "property": "shifts of the vibrations at Γ with pressure", "method": {"name": "harmonic modes at Γ, from force constants by perturbation theory in r²SCAN, in cells with 2% less and more volume, with the shape and atoms relaxed", "program": "The DFT code, with our own scripts for the modes and their slopes", "known_error": "In our only test on a metal, Sb, the slope was nearly twice the measured one, while in 14 insulators without moments, half of 62 measured slopes, all under 10 cm⁻¹ per GPa, were met within 0.4."}, "notes": ["A Grüneisen parameter is −d ln ν/d ln V, and a slope is that times the frequency over the bulk modulus, both at zero pressure and 0 K.", "In our tests, two codes' Grüneisen parameters differed by up to 0.15 for lines above 170 cm⁻¹, and mostly by up to 0.4 for those from 90 to 150, and none under 90 was compared. For a line near 90 cm⁻¹ that pressure softens fast, they were −5.9 and −4.4.", "In our tests on 20 non-magnetic metals in r²SCAN, 1.5 times the k-points along each axis changed the highest line's Grüneisen parameter by 3% or less in 18, and by 10 and 14% in the other two.", "The k-points can move a metal's low modes far: in our tests a denser mesh raised one by half in one metal, and made a large imaginary one real in another."], "caution": "Some of these results are doubtful; see the notes after them.", "values": {"highest_mode_slope_cm-1_per_GPa": 8.2, "highest_mode_gruneisen_parameter": 2.91, "least_gruneisen_parameter_of_modes_from_50_cm-1": 1.6, "modes": [{"frequency_cm-1": 97, "symmetry": "Eg", "allowed_in": "Raman", "gruneisen_parameter": 3.7, "slope_cm-1_per_GPa": 2.8, "kinetic_energy_and_motion": "Pd 93%"}, {"frequency_cm-1": 107, "symmetry": "B1g", "allowed_in": "Raman", "gruneisen_parameter": 2.3, "slope_cm-1_per_GPa": 2.0, "kinetic_energy_and_motion": "Pd 100%"}, {"frequency_cm-1": 120, "symmetry": "Eu", "allowed_in": "infrared", "gruneisen_parameter": 2.3, "slope_cm-1_per_GPa": 2.1, "kinetic_energy_and_motion": "La 61%, Pd 38%"}, {"frequency_cm-1": 145, "symmetry": "A2u", "allowed_in": "infrared", "gruneisen_parameter": 2.1, "slope_cm-1_per_GPa": 2.4, "kinetic_energy_and_motion": "La 66%, Pd 31%"}, {"frequency_cm-1": 246, "symmetry": "A2u", "allowed_in": "infrared", "gruneisen_parameter": 1.63, "slope_cm-1_per_GPa": 3.1, "kinetic_energy_and_motion": "Si 82%, Pd 17%; stretches Pd–Si"}, {"frequency_cm-1": 265, "symmetry": "Eu", "allowed_in": "infrared", "gruneisen_parameter": 2.08, "slope_cm-1_per_GPa": 4.3, "kinetic_energy_and_motion": "Si 86%; stretches Pd–Si"}, {"frequency_cm-1": 286, "symmetry": "Eg", "allowed_in": "Raman", "gruneisen_parameter": 1.6, "slope_cm-1_per_GPa": 3.6, "kinetic_energy_and_motion": "Si 93%; stretches Pd–Si"}, {"frequency_cm-1": 357, "symmetry": "A1g", "allowed_in": "Raman", "gruneisen_parameter": 2.91, "slope_cm-1_per_GPa": 8.2, "kinetic_energy_and_motion": "Si 100%; stretches Si–Si and Pd–Si"}], "bulk_modulus_GPa": 127, "percent_change_of_axes_for_1_percent_of_volume": {"a": 0.38, "c": 0.24}}, "structure": {"cell": {"a": 4.293, "c": 9.927}, "sites": [["La", "2a", 0, 0, 0], ["Pd", "4d", 0, 0.5, 0.25], ["Si", "4e", 0, 0, 0.3786]], "relaxed_in": "r²SCAN", "starting_structure": "a calculated one from the Materials Project"}, "ground_state": {"method": "r²SCAN", "program": "dft", "energy_above_hull_meV_per_atom": 0, "magnetic_order": "none"}, "notes_on_the_results": {"notes": ["If it's really a metal, free electrons largely hide the infrared lines.", "A separate calculation of its harmonic spectrum, by frozen waves, found no imaginary mode at its own wavevectors."]}, "run_times": {"this_property": ["r²SCAN relaxation in a fixed cell, 5 runs (5 atoms, 972 k-points): from 12 s (1 step) to 20 s (3 steps) on 4 vCPUs (AMD EPYC), summing to 72 s.", "r²SCAN DFPT Γ-point phonons with their ground state, 3 runs (5 atoms, 972 k-points): 85 s to 1.8 min each on 16 vCPUs (AMD EPYC), summing to 4.7 min.", "Together these used 81 vCPU-minutes."]}}